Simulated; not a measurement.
{"formula": "Bi(N3)3", "space_group": "P-1", "property": "spin–orbit splittings at the band edges", "method": {"name": "r²SCAN with spin–orbit coupling", "program": "dft", "known_error": "In our tests on 11 semiconductors with no atom heavier than tellurium, r²SCAN's split-off energies were typically 5% under the measured ones (in Carrier and Wei, arXiv:cond-mat/0403409), while its gaps are usually too narrow, and its spin splittings have had only one test against measurement (Sakano et al., arXiv:1205.3005)."}, "notes": ["The bands, and so the gap, were made self-consistent with spin–orbit coupling, with no atom moved.", "The crystal has an inversion, which with time reversal keeps every level twofold, so no band's spins are split.", "Coordinates of k are in the reciprocal axes of the conventional cell.", "The remaining notes are on the crystal's structure and ground state.", "r²SCAN makes azides too stable beside N₂. So an azide can seem stable though the real one would release energy by giving off N₂.", "Without spin–orbit coupling, the gap in r²SCAN+rVV10 of a compound of Pb, Bi or Po can be far wider than the real one, as it is in PbTe and Bi₂Te₃.", "With spin–orbit coupling a gap in r²SCAN+rVV10 is usually too narrow, so it needn't be nearer the real one than the gap without."], "structure": {"cell": {"a": 6.397, "b": 6.746, "c": 6.794, "alpha": 79.99, "beta": 68.96, "gamma": 82.74}, "sites": [["Bi", "2i", 0.1884, 0.4156, 0.197], ["N", "2i", 0.1199, 0.6728, 0.4263], ["N", "2i", 0.1373, 0.3875, 0.8542], ["N", "2i", 0.192, 0.8359, 0.3539], ["N", "2i", 0.1857, 0.9131, 0.7898], ["N", "2i", 0.2655, 0.9895, 0.2849], ["N", "2i", 0.2759, 0.3389, 0.6922], ["N", "2i", 0.2883, 0.8006, 0.8706], ["N", "2i", 0.3942, 0.6772, 0.9571], ["N", "2i", 0.4006, 0.295, 0.535]], "relaxed_in": "r²SCAN+rVV10", "starting_structure": "a measured one from the Crystallography Open Database"}, "values": {"r²SCAN_gap_without_the_coupling_eV": 2.46, "r²SCAN_gap_with_the_coupling_eV": 1.97, "valence_top_at": "Γ", "conduction_bottom_at": "near k = (0, 0.42, 0)", "valence_spin_splitting_meV": 0, "valence_spin_splitting_coefficient_α_eV_Å": 0, "conduction_spin_splitting_meV": 0, "conduction_spin_splitting_coefficient_α_eV_Å": 0}, "ground_state": {"method": "r²SCAN+rVV10", "program": "dft", "energy_above_hull_meV_per_atom": 567, "magnetic_order": "none"}, "notes_on_the_results": {"notes": ["Without the coupling, neither edge is a threefold level that lies clear of the other bands, so no split-off energy is given.", "The remaining notes are on the crystal's structure and ground state.", "Its volume ends 5% smaller than in the measured structure from which it began. The calculation leaves out thermal and zero-point expansion."]}, "run_times": {"this_property": ["r²SCAN single point (20 atoms, 36 k-points): 10 s on 4 vCPUs (AMD EPYC).", "r²SCAN single point (20 atoms, 150 k-points): 9 s on 16 vCPUs (AMD EPYC).", "r²SCAN single point with band energies, 2 runs (20 atoms, 36 k-points): 7 s (bands at 29 k-points) and 10 s (bands at 155 k-points) on 16 vCPUs (AMD EPYC).", "r²SCAN+SOC single point with band energies (20 atoms, 36 k-points, with a search for the band edges over many further k-points): 10 s on 16 vCPUs (AMD EPYC).", "Together these used 10 vCPU-minutes."]}}